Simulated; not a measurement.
{"formula": "KAu4In2", "space_group": "I4/mcm", "property": "Mössbauer parameters", "of": {"nucleus": "197Au"}, "method": {"name": "r²SCAN", "program": "dft", "known_error": "Those of linear gold(I) were 11 to 38% too small, and those of square-planar gold(III) up to 1.9 mm/s off, most of all where the measured one is near zero."}, "notes": ["Spin–orbit coupling is left out, which can move the gradients at and beside Au and In. In our tests it moved some heavy elements' by next to nothing, and Bi's in Bi₂Se₃ by over half.", "Where the asymmetry is near 1, the signs and Vzz's axis say little."], "structure": {"cell": {"a": 8.735, "c": 8.426}, "sites": [["K", "4a", 0, 0, 0.25], ["Au", "16l", 0.1512, 0.6512, 0.1651], ["In", "8h", 0.3553, 0.8553, 0]], "relaxed_in": "r²SCAN", "starting_structure": "a measured one from the Crystallography Open Database"}, "values": {"sites": {"Au": {"isomer_shift_mm_per_s": null, "quadrupole_splitting_mm_per_s": -2.18, "Vzz_1e21_V_per_m2": -18.0, "asymmetry": 0.96, "Vzz_axis": "at 15° to its shortest bond (to Au)"}}}, "ground_state": {"method": "r²SCAN", "program": "dft", "energy_above_hull_meV_per_atom": 0, "magnetic_order": "none"}, "notes_on_the_results": {"notes": ["The parameters are for atoms at rest. Velocities are for the γ ray of 77.3 keV. The splitting has the sign of eQVzz, for the ground level's tabulated quadrupole moment Q of +547 mb (Stone, IAEA, INDC(NDS)-0833, 2021).", "At Au the isomer shift comes out as +2.16 mm/s.", "By Löwdin's projections in the DFT code, Au's d orbitals hold 9.72 electrons, and dxy + dx²−y² − (dxz + dyz)/2 − dz² is +0.05, with z along the axis of Vzz. These counts move charge from anions to cations, so they compare only between sites with like neighbours, and to about 0.03 electron. A positive imbalance makes Vzz more positive, but uneven p orbitals, which aren't counted, often outweigh it.", "The isomer shift is against a source in Pt, from the density at the nucleus by a straight line that is fitted to the measured shifts of 12 sites. It misses those by nearly a fifth of their range, so the shift isn't given as a value."]}, "run_times": {"this_property": ["r²SCAN single point with electric field gradients (14 atoms, 576 k-points): 69 s on 4 vCPUs (Intel Xeon).", "r²SCAN single point with electric field gradients on a coarser k-mesh as a check (14 atoms, 256 k-points): 49 s on 4 vCPUs (Intel Xeon).", "r²SCAN single point (14 atoms, 256 k-points): 42 s on 4 vCPUs (AMD EPYC).", "Together these used 11 vCPU-minutes."]}}